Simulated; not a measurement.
{"formula": "Ti3Rh5", "space_group": "Cmmm", "property": "relaxed structure and formation energy", "method": {"name": "r²SCAN", "program": "dft", "known_error": "On alloys and other crystals with few anions or none in our tests, it missed measured formation enthalpies by 0.05 eV per atom and volumes by 1.5% on average. Its competing phases and elements may have used any of our builds. Put on one zero, their energies agreed within 0.13 meV per atom in nine of ten, but about one magnetic run in fifty ended in another state."}, "notes": ["A learned potential took the relaxation's first steps, and DFT finished it. No distortion of lower symmetry was looked for, except any that an order of spins or orbitals brings, so the crystal may be unstable against one.", "The hull is built from a list of measured and predicted phases of these elements, in the same method. Most of those were relaxed by a learned potential and then loosely by DFT, which in a few left the potential's cell as it was.", "In our tests the cohesive energies of 22 transition metals missed by 0.4 eV per atom on average, and a compound carries its elements' errors in proportion.", "The states at the Fermi level are averaged over about 0.1 eV.", "A label such as Ti1 counts that element's sites, in the structure's order.", "The formation energy is relative to ω-Ti (lower in r²SCAN than its usual form) and fcc Rh."], "values": {"formation_energy_eV_per_atom": -0.821, "energy_above_hull_meV_per_atom": 17, "cohesive_energy_eV_per_atom": 5.98, "band_gap_eV": 0.0, "states_at_fermi_level_per_eV_per_atom": 0.5, "unenhanced_sommerfeld_coefficient_mJ_per_K2_per_mol_of_atoms": 1.19, "density_g_per_cm3": 9.51, "volume_Å3_per_atom": 14.36, "magnetic_order": "none", "dimensions_of_bonding": 3, "is_polar": false, "nearest_neighbours_Å": {"Ti–Rh": 2.51}, "neighbours": {"Ti1": "8 Rh (4 at 2.51 and 4 at 2.69 Å) and 4 Ti at 3.11 Å", "Ti2": "10 Rh (4 at 2.63, 4 at 2.69 and 2 at 2.81 Å) and 2 Ti at 3.11 Å", "Rh1": "4 Ti at 2.63 Å and 8 Rh (4 at 2.69 and 4 at 2.84 Å) [cuboctahedron]", "Rh2": "6 Ti at 2.69 Å and 6 Rh (2 at 2.69 and 4 at 2.87 Å) [cuboctahedron]", "Rh3": "6 Ti (2 at 2.51, 2 at 2.63 and 2 at 2.81 Å) and 7 Rh (2 at 2.84, 4 at 2.87 and 1 at 3.00 Å)"}, "lowest_mixture_of_other_formulas": [{"formula": "TiRh2", "space_group": "Pnma", "share_of_atoms": 0.562, "formation_energy_eV_per_atom": -0.785, "structure_is_from": "OQMD"}, {"formula": "Ti3Rh4", "space_group": "P-1", "share_of_atoms": 0.438, "formation_energy_eV_per_atom": -0.841, "structure_is_from": "our own calculations"}], "energy_above_that_mixture_meV_per_atom": -11}, "measured": ["Measured on Ti3Rh5 (Pbam): volume 14.24 Å³/atom (diffraction)."], "structure": {"cell": {"a": 7.012, "b": 8.136, "c": 4.027}, "sites": [["Ti", "2a", 0, 0, 0], ["Ti", "4j", 0, 0.2915, 0.5], ["Rh", "2b", 0.5, 0, 0], ["Rh", "4e", 0.25, 0.25, 0], ["Rh", "4h", 0.2136, 0, 0.5]], "relaxed_in": "r²SCAN", "before_relaxation": {"source": "a calculated one from the Alexandria database", "space_group": "Cmmm", "cell": {"a": 7.09, "b": 8.171, "c": 4.055}, "sites": [["Ti", "2a", 0, 0, 0], ["Ti", "4j", 0, 0.2906, 0.5], ["Rh", "2b", 0.5, 0, 0], ["Rh", "4e", 0.25, 0.25, 0], ["Rh", "4h", 0.2138, 0, 0.5]]}}, "notes_on_the_results": {"notes": ["The crystal lies 17 meV per atom above another structure of this formula, a measured one (COD 1523696) in space group Pbam. That structure has a formation energy of −0.838 eV per atom and 14.4 Å³ per atom, and is listed with 16 atoms in its primitive cell. On its own mesh of k-points, that structure's gap is zero in r²SCAN.", "No lower state came from starting with parallel or opposed spins."]}, "run_times": {"relaxation_and_ground_state": ["The learned potential PET-MAD, first guess at the structure, which DFT may not use (8 atoms): 17 s on 4 vCPUs (Intel Xeon).", "r²SCAN single point, 7 runs (8 atoms): from 5 s (288 k-points, light settings) to 11 s (288 k-points, spin-polarised, light settings) on 4 vCPUs, summing to 66 s.", "r²SCAN single point, 4 runs (16 atoms, spin-polarised, light settings): from 8 s (144 k-points) to 14 s (160 k-points) on 16 vCPUs, summing to 39 s.", "r²SCAN relaxation (8 atoms, 336 k-points, 5 steps): 7 s on 16 vCPUs (AMD EPYC).", "r²SCAN single point with band energies (8 atoms, 384 k-points, bands at 283 k-points): 9 s on 16 vCPUs (AMD EPYC).", "Together these used 20 vCPU-minutes."]}}